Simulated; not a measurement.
{"formula": "KSrCrF6", "space_group": "P-31c", "property": "electric field gradients and quadrupole couplings", "method": {"name": "r²SCAN+U (U = 1 eV on Cr)", "program": "dft", "known_error": "In our tests on 74 crystals, none a known magnet or with a U, 83 quadrupole couplings lay typically 10% from the measured ones, but small ones can be far off, and in four salts with nearly degenerate d orbitals Fe's Mössbauer splittings were mostly 1.6 to 3 times too large."}, "notes": ["The gradients are for atoms at rest. Vzz is the tensor's principal value of largest size. A coupling is the size of eQVzz/h, for the isotope's tabulated quadrupole moment Q (Stone, IAEA, INDC(NDS)-0833, 2021).", "The gradients are those of the magnetic state, whose order, uneven filling of the orbitals or slight distortion can give a site a gradient or an asymmetry that the structure's symmetry forbids. Where it makes a site's atoms differ, the largest is given. An NQR line leaves out the hyperfine field of that order, which would split it.", "The remaining notes are on the crystal's structure and ground state.", "In our tests on five chlorides and bromides, the gap in r²SCAN with a U was up to 1.5 eV too narrow. We have tested no fluoride, whose gap may be several eV too narrow.", "r²SCAN+U can choose the wrong magnetic order, or give one to a crystal that really has none."], "caution": "The crystal's structure or ground state is in some doubt; see the notes after the results.", "values": {"sites": {"K": {"Vzz_1e21_V_per_m2": 0.93, "asymmetry": 0.0, "Vzz_axis": "along c", "isotope": "39K", "quadrupole_coupling_size_MHz": 1.36, "highest_NQR_line_MHz": 0.679}, "Sr": {"Vzz_1e21_V_per_m2": 8.67, "asymmetry": 0.0, "isotope": "87Sr", "quadrupole_coupling_size_MHz": 63.9, "highest_NQR_line_MHz": 10.7}, "Cr": {"Vzz_1e21_V_per_m2": 0.49, "asymmetry": 0.0, "isotope": "53Cr", "quadrupole_coupling_size_MHz": 1.79, "highest_NQR_line_MHz": 0.897}, "F": {"Vzz_1e21_V_per_m2": 7.49, "asymmetry": 0.19}}}, "structure": {"cell": {"a": 5.965, "c": 9.884}, "sites": [["K", "2b", 0, 0, 0], ["Sr", "2c", "1/3", "2/3", 0.25], ["Cr", "2d", "2/3", "1/3", 0.25], ["F", "12i", 0.0621, 0.402, 0.6423]], "relaxed_in": "r²SCAN+U (U = 1 eV on Cr)", "starting_structure": "a calculated one from the Alexandria database"}, "ground_state": {"method": "r²SCAN+U", "program": "dft", "energy_above_hull_meV_per_atom": 58, "magnetic_order": "ferromagnetic", "kind_of_order_is_decided_in_this_method": false}, "notes_on_the_results": {"notes": ["The remaining notes are on the crystal's structure and ground state.", "The magnetic order is undecided, since the lowest states are too close to rank with confidence.", "The gap depends on the order: in r²SCAN+U and on the same k-points, another state, with opposed spins and no net moment, has a gap that is 0.07 eV wider."]}, "run_times": {"this_property": ["r²SCAN+U single point with electric field gradients (18 atoms, 196 k-points, spin-polarised): 12 s on 16 vCPUs (AMD EPYC)."]}}